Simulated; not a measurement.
{"material": "amorphous Hf₀.₆Tb₀.₄O₁.₈ on monolayer WSe₂", "family": "amorphous insulators on monolayer channels", "design": {"channel": "WSe2", "host": "Hf", "guest": "Tb", "share": 0.4, "nitrogen": 0}, "what": "one periodic stack of amorphous Hf₀.₆Tb₀.₄O₁.₈ and monolayer WSe₂, with two interfaces", "formula": "Hf24Tb16W12H8O76Se24", "method": "A stack is periodic, with one perfect trigonal prismatic sheet of 12 formula units between the two faces of a film of the insulator. The film was melted and quenched alone by the learned potential PET-MAD, with every mass set to 25 u, and four hydrogens on each face, which extra anions balance (two H₂O in an oxide). Restraints kept it within 21 Å, the anions apart, and each hydrogen on an anion near its face. That potential, with D3's dispersion, laid the sheet on the film and set the stack's height. Then r²SCAN+rVV10 relaxed its atoms for up to about eight steps at Γ, and r²SCAN at one other k-point lined up the sheet and the film's middle by the potentials at their atoms. The insulator's edges are medians over 6 cells of the glass alone, which PET-MAD quenched and r²SCAN relaxed. They are from PBE0 with 1/ε∞ of exact exchange, in one snapshot of PET-MAD's zero-point and 300 K vibrations. The sheet is cut from the 2H crystal, as r²SCAN+rVV10 relaxes that. Its edges are the free sheet's in HSE06, each moved as spin–orbit coupling moves r²SCAN's. The code is our DFT code, but for the crystal, the spin–orbit shifts and the glass's ε∞, which are VASP's.", "check_against_measurements": {"summary": "This method failed its check, against 20 barriers for holes by photoemission on MoS₂ and WS₂ of one or more layers. A change of insulator was 1.31 eV off (root mean square), where 0.5 was allowed and predicting no change gives 1.28. The values were 1.0 eV off, and the worst, one each of TiO₂ and ZnO, 2.5 eV. Three changes of channel on silica were 0.95 eV off, against 0.57. Six conduction edges by internal photoemission were from 0.4 eV too low to 1.4 eV too high. These figures are from before hydrogen was tethered to the anions in the melt. The channel's gap, which the barrier for electrons subtracts, is unchecked, as are the density, the permittivity and the bonds.", "properties": {}}, "known_limit": "Where our DFT code holds a lanthanide's 4f shell in the core, it uses pslibrary's PAW files with an added f projector. That projector was set by agreement with VASP, so a repeat in VASP isn't wholly independent.", "caveats": ["The barriers rest on the dipoles of the film's faces, which the potential and the assumed amount of hydrogen set, and the standard errors leave that out. The potential feels no long-range field, and nothing keeps a film unpolarised. So a stack's barriers are for the film's middle, between faces whose own can differ by 2 eV. An insulator that is grown on a sheet may meet it quite differently, and its screening of the sheet's gap isn't included.", "A stack has a gap if r²SCAN gives it over 0.3 eV at its one k-point. The others are averaged in, and the mean is unsound if they are the majority.", "The learned potential treated Tb as Y. DFT has Tb with its 4f shell in the core, so the edges leave out any 4f levels.", "By our own rule, a cell is partly crystallised if its cations' strongest Bragg peak is over half a perfect crystal's. Glassy ones have 0.15 to 0.4 of it, and some lie between.", "The hybrid's gaps of these glasses can miss those of real films by about 2 eV either way. Silica's is 9.9 eV against a measured 8.9 (Afanas'ev and Stesmans, 2000).", "The quick quench leaves defects in some films, such as molecules of water, or silicon with under four anions."], "this_stack": {"electron_barrier_ev": 2.312, "hole_barrier_ev": 1.942, "r2scan_gap_at_one_k_point_ev": 2.268}, "mean_of_all_stacks": {"electron_barrier_ev": 2.242, "hole_barrier_ev": 2.011, "percent_with_a_gap": 100.0}, "partly_crystallised": false, "strongest_bragg_peak_of_the_cations": 0.332, "closest_pair_across_without_hydrogen": {"atoms": "Se–O", "angstrom": 2.98}, "hydrogens_on_no_anion": 0, "oxygens_with_two_or_more_hydrogens": 0, "quench_ps": 14.4, "structure_from_learned_potential": {"lattice_angstrom": [[11.424, 0.0, 0.0], [-5.712, 9.894, 0.0], [0.0, 0.0, 23.711]], "sites_fractional": [["W", 0.163, 0.6562, 0.0739], ["Se", 0.8289, 0.322, 0.0028], ["Se", 0.8292, 0.3224, 0.1414], ["W", 0.3291, 0.9886, 0.0739], ["Se", 0.9971, 0.6571, 0.0034], ["Se", 0.9956, 0.6552, 0.1436], ["W", 0.1631, 0.1535, 0.0728], ["Se", 0.8301, 0.8223, 0.0036], ["Se", 0.8295, 0.8223, 0.1447], ["W", 0.3298, 0.4912, 0.073], ["Se", 0.9941, 0.1519, 0.0044], ["Se", 0.9979, 0.1559, 0.142], ["W", 0.4962, 0.8222, 0.0743], ["Se", 0.1632, 0.4905, 0.0032], ["Se", 0.1621, 0.4882, 0.1435], ["W", 0.4967, 0.323, 0.0727], ["Se", 0.1632, 0.9875, 0.0027], ["Se", 0.1637, 0.9899, 0.1444], ["W", 0.663, 0.6568, 0.0738], ["Se", 0.329, 0.3226, 0.0029], ["Se", 0.3287, 0.3232, 0.1414], ["W", 0.8278, 0.9867, 0.0741], ["Se", 0.4973, 0.6573, 0.0032], ["Se", 0.4954, 0.655, 0.1444], ["W", 0.6617, 0.1542, 0.073], ["Se", 0.3302, 0.8225, 0.0039], ["Se", 0.3293, 0.8223, 0.1445], ["W", 0.8292, 0.4903, 0.0727], ["Se", 0.4953, 0.1548, 0.0032], ["Se", 0.4969, 0.1571, 0.1435], ["W", 0.9967, 0.8232, 0.074], ["Se", 0.6629, 0.4904, 0.0029], ["Se", 0.6623, 0.4894, 0.1432], ["W", 0.9967, 0.3227, 0.0726], ["Se", 0.6623, 0.9874, 0.0035], ["Se", 0.6626, 0.9895, 0.1443], ["O", 0.8173, 0.8072, 0.7256], ["O", 0.8996, 0.0086, 0.4641], ["O", 0.7402, 0.7439, 0.4752], ["O", 0.3097, 0.1222, 0.6136], ["O", 0.0622, 0.0826, 0.2756], ["Hf", 0.9389, 0.887, 0.5105], ["Tb", 0.2596, 0.1095, 0.3113], ["O", 0.3389, 0.3122, 0.5553], ["O", 0.0317, 0.5469, 0.6068], ["O", 0.0944, 0.9822, 0.3815], ["O", 0.9198, 0.2699, 0.4636], ["O", 0.0206, 0.2383, 0.6723], ["O", 0.027, 0.1858, 0.5594], ["Hf", 0.8551, 0.252, 0.7122], ["O", 0.5758, 0.4566, 0.4295], ["Tb", 0.1118, 0.7209, 0.5402], ["O", 0.6776, 0.3808, 0.549], ["Hf", 0.7976, 0.0858, 0.4162], ["Tb", 0.0722, 0.2978, 0.3081], ["Hf", 0.1838, 0.422, 0.697], ["O", 0.0716, 0.0263, 0.6637], ["O", 0.3981, 0.5311, 0.4046], ["O", 0.9789, 0.1428, 0.3735], ["O", 0.8849, 0.2119, 0.2549], ["O", 0.7799, 0.5829, 0.7946], ["Tb", 0.0795, 0.4083, 0.542], ["O", 0.7665, 0.0631, 0.6761], ["O", 0.5145, 0.4804, 0.7279], ["Tb", 0.1202, 0.1747, 0.4436], ["O", 0.2124, 0.3874, 0.4745], ["O", 0.3912, 0.0805, 0.3737], ["Hf", 0.9382, 0.962, 0.3329], ["O", 0.8081, 0.8731, 0.5768], ["Hf", 0.3933, 0.4508, 0.322], ["O", 0.3088, 0.0992, 0.7307], ["O", 0.528, 0.0186, 0.2858], ["Hf", 0.4038, 0.4228, 0.4791], ["O", 0.8396, 0.2873, 0.5851], ["Hf", 0.2714, 0.6124, 0.4202], ["O", 0.8649, 0.6429, 0.5642], ["O", 0.4206, 0.745, 0.3611], ["Hf", 0.6117, 0.7513, 0.5431], ["O", 0.7147, 0.0745, 0.501], ["O", 0.5925, 0.601, 0.3212], ["O", 0.827, 0.2491, 0.3604], ["O", 0.3232, 0.9066, 0.5183], ["O", 0.6776, 0.5201, 0.6444], ["O", 0.8121, 0.4476, 0.2586], ["O", 0.2738, 0.6281, 0.6987], ["Hf", 0.8191, 0.4642, 0.6117], ["O", 0.5453, 0.292, 0.7663], ["O", 0.2938, 0.3118, 0.6797], ["Tb", 0.9236, 0.0272, 0.7187], ["O", 0.2479, 0.2735, 0.3559], ["Tb", 0.876, 0.7617, 0.6412], ["O", 0.9102, 0.7723, 0.3262], ["Tb", 0.7674, 0.5566, 0.4829], ["O", 0.6952, 0.1586, 0.7731], ["Hf", 0.5039, 0.9438, 0.4937], ["O", 0.0761, 0.2862, 0.8949], ["O", 0.0154, 0.7925, 0.8514], ["O", 0.3906, 0.9863, 0.8135], ["Tb", 0.1947, 0.9652, 0.8049], ["Hf", 0.6878, 0.4716, 0.7281], ["Tb", 0.3379, 0.1081, 0.5259], ["O", 0.9123, 0.5812, 0.3841], ["O", 0.1285, 0.0387, 0.5071], ["O", 0.7172, 0.7902, 0.8539], ["Hf", 0.8478, 0.775, 0.8061], ["Hf", 0.2232, 0.9566, 0.6588], ["Hf", 0.0989, 0.6436, 0.6855], ["O", 0.5765, 0.9954, 0.409], ["O", 0.0013, 0.9957, 0.8026], ["O", 0.0697, 0.8614, 0.5939], ["Hf", 0.0908, 0.2058, 0.8248], ["O", 0.4096, 0.3092, 0.2687], ["Hf", 0.0621, 0.7849, 0.3845], ["Tb", 0.7488, 0.5458, 0.3213], ["O", 0.3554, 0.2365, 0.4516], ["Tb", 0.7004, 0.2198, 0.2852], ["Tb", 0.5979, 0.7307, 0.3942], ["O", 0.998, 0.7698, 0.466], ["O", 0.2235, 0.4277, 0.6124], ["O", 0.934, 0.1879, 0.7785], ["O", 0.1303, 0.8196, 0.7263], ["O", 0.5349, 0.1481, 0.4873], ["O", 0.1106, 0.4731, 0.376], ["O", 0.5628, 0.9024, 0.5705], ["O", 0.7274, 0.3478, 0.4353], ["Hf", 0.9291, 0.4177, 0.4109], ["O", 0.5001, 0.7624, 0.4754], ["O", 0.5302, 0.6868, 0.6213], ["Hf", 0.3657, 0.2956, 0.7559], ["O", 0.9015, 0.6014, 0.6844], ["Hf", 0.7443, 0.2695, 0.5093], ["O", 0.2203, 0.3597, 0.7743], ["O", 0.2637, 0.4627, 0.2771], ["Tb", 0.4316, 0.8067, 0.6475], ["O", 0.9279, 0.4822, 0.4957], ["O", 0.5417, 0.5526, 0.5344], ["Hf", 0.4937, 0.0957, 0.7522], ["Hf", 0.1742, 0.2053, 0.6115], ["Hf", 0.5304, 0.2584, 0.4116], ["O", 0.2345, 0.7871, 0.6276], ["O", 0.753, 0.9242, 0.3594], ["O", 0.4349, 0.9843, 0.6832], ["O", 0.2067, 0.6118, 0.4981], ["O", 0.2162, 0.8811, 0.3062], ["O", 0.7433, 0.3375, 0.6864], ["Tb", 0.816, 0.0795, 0.5862], ["Hf", 0.4193, 0.9207, 0.3498], ["O", 0.6143, 0.3239, 0.3353], ["O", 0.2584, 0.185, 0.8276], ["Tb", 0.4712, 0.4749, 0.6245], ["O", 0.2246, 0.7677, 0.4017], ["O", 0.0216, 0.4471, 0.7192], ["H", 0.399, 0.323, 0.2291], ["H", 0.8821, 0.4885, 0.2306], ["H", 0.1901, 0.8296, 0.2717], ["H", 0.887, 0.166, 0.2211], ["H", 0.0049, 0.7062, 0.8615], ["H", 0.0121, 0.3151, 0.9027], ["H", 0.7242, 0.1183, 0.8013], ["H", 0.624, 0.725, 0.8601]]}, "structure_after_r2scan": {"lattice_angstrom": [[11.424, 0.0, 0.0], [-5.712, 9.894, 0.0], [0.0, 0.0, 23.711]], "sites_fractional": [["W", 0.1086, 0.6114, 0.0699], ["Se", 0.7742, 0.277, 0.9988], ["Se", 0.7728, 0.2764, 0.1391], ["W", 0.2743, 0.9442, 0.0695], ["Se", 0.9417, 0.6114, 0.9991], ["Se", 0.9414, 0.6121, 0.139], ["W", 0.1087, 0.1102, 0.0689], ["Se", 0.7742, 0.7769, 0.9988], ["Se", 0.7742, 0.7767, 0.1403], ["W", 0.2744, 0.4447, 0.0695], ["Se", 0.9389, 0.1079, 0.9996], ["Se", 0.9412, 0.1085, 0.1383], ["W", 0.4414, 0.7776, 0.0698], ["Se", 0.1083, 0.4462, 0.9998], ["Se", 0.1076, 0.4437, 0.1404], ["W", 0.4416, 0.278, 0.0693], ["Se", 0.1084, 0.9442, 0.9983], ["Se", 0.1083, 0.9446, 0.14], ["W", 0.608, 0.6104, 0.0695], ["Se", 0.275, 0.2782, 0.9987], ["Se", 0.2738, 0.2775, 0.1393], ["W", 0.772, 0.9417, 0.0695], ["Se", 0.4414, 0.6111, 0.9991], ["Se", 0.4413, 0.6105, 0.1403], ["W", 0.6068, 0.1094, 0.0691], ["Se", 0.2747, 0.7775, 0.9992], ["Se", 0.275, 0.7782, 0.1405], ["W", 0.7737, 0.444, 0.0692], ["Se", 0.4407, 0.1107, 0.9987], ["Se", 0.4411, 0.1111, 0.14], ["W", 0.9415, 0.7789, 0.0692], ["Se", 0.6077, 0.4442, 0.9986], ["Se", 0.6082, 0.4442, 0.14], ["W", 0.9412, 0.2775, 0.0693], ["Se", 0.6069, 0.943, 0.9987], ["Se", 0.6074, 0.944, 0.1404], ["O", 0.8308, 0.8174, 0.7277], ["O", 0.9145, 0.022, 0.4654], ["O", 0.7573, 0.7592, 0.4758], ["O", 0.3276, 0.137, 0.6153], ["O", 0.0805, 0.0965, 0.2772], ["Hf", 0.9544, 0.9012, 0.5113], ["Tb", 0.2792, 0.1254, 0.3138], ["O", 0.3547, 0.3252, 0.5553], ["O", 0.0484, 0.5604, 0.6082], ["O", 0.1125, 0.9974, 0.3834], ["O", 0.9389, 0.2843, 0.4649], ["O", 0.0316, 0.2492, 0.6708], ["O", 0.0465, 0.1997, 0.558], ["Hf", 0.8693, 0.265, 0.7127], ["O", 0.5963, 0.4714, 0.4274], ["Tb", 0.1281, 0.7344, 0.5414], ["O", 0.6954, 0.3959, 0.5495], ["Hf", 0.8149, 0.1006, 0.4173], ["Tb", 0.0871, 0.3146, 0.3106], ["Hf", 0.1972, 0.4314, 0.6981], ["O", 0.0865, 0.0387, 0.6646], ["O", 0.4173, 0.5453, 0.4051], ["O", 0.9972, 0.157, 0.3757], ["O", 0.9068, 0.2333, 0.2532], ["O", 0.7929, 0.5956, 0.7967], ["Tb", 0.0972, 0.4233, 0.5436], ["O", 0.7777, 0.0745, 0.6775], ["O", 0.5292, 0.4931, 0.7275], ["Tb", 0.1364, 0.1923, 0.4469], ["O", 0.2351, 0.4086, 0.4757], ["O", 0.4044, 0.0888, 0.3784], ["Hf", 0.9569, 0.9776, 0.3349], ["O", 0.8246, 0.8855, 0.5779], ["Hf", 0.4088, 0.4647, 0.3227], ["O", 0.3261, 0.1131, 0.7319], ["O", 0.538, 0.0317, 0.2867], ["Hf", 0.4245, 0.4384, 0.4791], ["O", 0.8567, 0.3021, 0.5863], ["Hf", 0.2919, 0.6273, 0.423], ["O", 0.8844, 0.6568, 0.5656], ["O", 0.4392, 0.76, 0.3632], ["Hf", 0.6282, 0.7635, 0.5437], ["O", 0.7329, 0.0889, 0.5021], ["O", 0.6074, 0.6149, 0.3208], ["O", 0.8496, 0.2667, 0.3604], ["O", 0.342, 0.9196, 0.5199], ["O", 0.6974, 0.5371, 0.6455], ["O", 0.8162, 0.4564, 0.2586], ["O", 0.2889, 0.6376, 0.6996], ["Hf", 0.8355, 0.4781, 0.613], ["O", 0.5614, 0.3077, 0.7683], ["O", 0.3065, 0.3214, 0.6811], ["Tb", 0.9363, 0.0387, 0.7193], ["O", 0.2649, 0.2891, 0.3579], ["Tb", 0.895, 0.7763, 0.6428], ["O", 0.9211, 0.7845, 0.3307], ["Tb", 0.786, 0.5712, 0.4837], ["O", 0.7136, 0.1766, 0.7753], ["Hf", 0.5219, 0.957, 0.4951], ["O", 0.0792, 0.2755, 0.8989], ["O", 0.0291, 0.8001, 0.8512], ["O", 0.4105, 0.0002, 0.8138], ["Tb", 0.211, 0.9753, 0.8058], ["Hf", 0.7038, 0.4863, 0.7293], ["Tb", 0.3545, 0.1206, 0.5269], ["O", 0.93, 0.5944, 0.386], ["O", 0.1446, 0.0507, 0.5083], ["O", 0.7326, 0.8082, 0.8546], ["Hf", 0.8609, 0.7874, 0.8078], ["Hf", 0.2417, 0.9704, 0.6602], ["Hf", 0.1161, 0.6558, 0.6864], ["O", 0.594, 0.01, 0.4099], ["O", 0.0166, 0.0072, 0.8033], ["O", 0.0901, 0.8763, 0.5961], ["Hf", 0.1052, 0.2136, 0.8257], ["O", 0.4226, 0.3242, 0.2666], ["Hf", 0.078, 0.7991, 0.3862], ["Tb", 0.7591, 0.5541, 0.3255], ["O", 0.374, 0.2522, 0.4523], ["Tb", 0.7171, 0.231, 0.2862], ["Tb", 0.618, 0.7457, 0.3943], ["O", 0.0134, 0.7833, 0.4673], ["O", 0.2397, 0.4387, 0.614], ["O", 0.952, 0.2016, 0.7786], ["O", 0.1472, 0.8333, 0.7271], ["O", 0.5538, 0.1619, 0.489], ["O", 0.13, 0.4873, 0.3785], ["O", 0.5814, 0.9163, 0.5714], ["O", 0.7457, 0.36, 0.4355], ["Hf", 0.949, 0.4333, 0.4127], ["O", 0.5149, 0.7736, 0.4764], ["O", 0.545, 0.6971, 0.6208], ["Hf", 0.3808, 0.3086, 0.7571], ["O", 0.9188, 0.6138, 0.6864], ["Hf", 0.7621, 0.2837, 0.5104], ["O", 0.2348, 0.3706, 0.7758], ["O", 0.2804, 0.4784, 0.2781], ["Tb", 0.4505, 0.8204, 0.6497], ["O", 0.9465, 0.4968, 0.4969], ["O", 0.564, 0.5655, 0.5342], ["Hf", 0.5116, 0.1124, 0.7532], ["Hf", 0.191, 0.2176, 0.612], ["Hf", 0.5469, 0.2692, 0.4134], ["O", 0.2532, 0.8002, 0.6292], ["O", 0.7714, 0.9431, 0.3598], ["O", 0.4532, 0.0004, 0.6842], ["O", 0.2259, 0.6271, 0.5004], ["O", 0.2292, 0.8934, 0.3082], ["O", 0.7568, 0.3503, 0.6876], ["Tb", 0.8348, 0.094, 0.5873], ["Hf", 0.4333, 0.9327, 0.3514], ["O", 0.6213, 0.3281, 0.3357], ["O", 0.2739, 0.1954, 0.8287], ["Tb", 0.4875, 0.4853, 0.6252], ["O", 0.24, 0.7798, 0.4035], ["O", 0.036, 0.4582, 0.7198], ["H", 0.3901, 0.3327, 0.23], ["H", 0.8865, 0.4976, 0.2308], ["H", 0.2037, 0.8449, 0.2729], ["H", 0.9118, 0.1817, 0.2221], ["H", 0.0153, 0.7114, 0.859], ["H", 0.0097, 0.2978, 0.9056], ["H", 0.7417, 0.137, 0.8044], ["H", 0.6374, 0.7542, 0.8615]]}, "definitions": "The barrier for holes is the channel's valence edge less the insulator's, and that for electrons is the insulator's conduction edge less the channel's. By our own rule, the glass's valence edge passes over one filled level for every 20 anions, which in oxides usually puts it 0.2 to 0.7 eV under the highest, and with nitrogen can put it further. Its conduction edge passes over up to as many empty levels that are spread over fewer than ten atoms.", "run_times": ["r²SCAN and HSE06 on the channel in our DFT code, 2 runs (3 to 12 atoms): 24 to 45 s each on 16 vCPUs (AMD EPYC, Intel Xeon).", "melt, quench and vibrations of the glass with PET-MAD, 6 runs (98 atoms): 1,477 to 5,778 s each on 4 vCPUs (AMD EPYC).", "r²SCAN relaxation of the glass in our DFT code, 6 runs (98 atoms): 142 to 826 s each on 16 vCPUs (AMD EPYC, Intel Xeon).", "levels of the glass in our DFT code, once with HSE06 and twice with dielectric-dependent PBE0, 6 runs (98 atoms): 425 to 675 s each on 16 vCPUs (AMD EPYC).", "melt and quench of the film with PET-MAD, 16 runs (124 atoms): 1,790 to 3,581 s each on 4 vCPUs (AMD EPYC).", "relaxation of the sheet on the film with PET-MAD and D3, 16 runs (160 atoms): 363 to 1,003 s each on 4 vCPUs (AMD EPYC).", "r²SCAN+rVV10 relaxation of the stack in our DFT code, 16 runs (160 atoms): 100 to 178 s each on 16 vCPUs (AMD EPYC, Intel Xeon)."]}